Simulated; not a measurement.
{"formula": "Nb4AgAu5", "space_group": "P4/mmm", "property": "electric field gradients and quadrupole couplings", "method": {"name": "r²SCAN", "program": "dft", "known_error": "These runs use's own PAW data, which differ from the ground state's."}, "notes": ["The gradients are for atoms at rest. Vzz is the tensor's principal value of largest size. A coupling is the size of eQVzz/h, for the isotope's tabulated quadrupole moment Q (Stone, IAEA, INDC(NDS)-0833, 2021). A site's number counts its element's sites in the structure's order.", "Spin–orbit coupling is left out, which can move the gradients at and beside Au. In our tests it moved some heavy elements' by next to nothing, and Bi's in Bi₂Se₃ by over half."], "caution": "Some of these results are doubtful; see the notes after them.", "structure": {"cell": {"a": 2.892, "c": 20.793}, "sites": [["Nb", "2g", 0, 0, 0.1998], ["Nb", "2g", 0, 0, 0.3999], ["Ag", "1a", 0, 0, 0], ["Au", "1d", 0.5, 0.5, 0.5], ["Au", "2h", 0.5, 0.5, 0.1017], ["Au", "2h", 0.5, 0.5, 0.2998]], "relaxed_in": "r²SCAN", "starting_structure": "a calculated one from the Alexandria database"}, "values": {"sites": {"Nb1": {"Vzz_1e21_V_per_m2": 3.65, "asymmetry": 0.0, "isotope": "93Nb", "quadrupole_coupling_size_MHz": 28.2, "highest_NQR_line_MHz": 4.7}, "Nb2": {"Vzz_1e21_V_per_m2": 5.28, "asymmetry": 0.0, "isotope": "93Nb", "quadrupole_coupling_size_MHz": 40.9, "highest_NQR_line_MHz": 6.81}, "Ag": {"Vzz_1e21_V_per_m2": 1.89, "asymmetry": 0.0}, "Au1": {"Vzz_1e21_V_per_m2": -17.0, "asymmetry": 0.0, "Vzz_axis": "along c", "isotope": "197Au", "quadrupole_coupling_size_MHz": 225, "highest_NQR_line_MHz": 112}, "Au2": {"Vzz_1e21_V_per_m2": -3.25, "asymmetry": 0.0, "Vzz_axis": "along c", "isotope": "197Au", "quadrupole_coupling_size_MHz": 42.9, "highest_NQR_line_MHz": 21.5}, "Au3": {"Vzz_1e21_V_per_m2": -17.2, "asymmetry": 0.0, "Vzz_axis": "along c", "isotope": "197Au", "quadrupole_coupling_size_MHz": 227, "highest_NQR_line_MHz": 114}}}, "ground_state": {"method": "r²SCAN", "program": "dft", "energy_above_hull_meV_per_atom": 37, "magnetic_order": "none"}, "notes_on_the_results": {"notes": ["At Au2, a coarser mesh of k-points changes the gradient by 5%.", "By Löwdin's projections in the DFT code, Au1's d orbitals hold 9.52 electrons, and dxy + dx²−y² − (dxz + dyz)/2 − dz² is +0.06, with z along the axis of Vzz; Au2's d orbitals hold 9.64 electrons, and dxy + dx²−y² − (dxz + dyz)/2 − dz² is +0.02, with z along the axis of Vzz; Au3's d orbitals hold 9.53 electrons, and dxy + dx²−y² − (dxz + dyz)/2 − dz² is +0.06, with z along the axis of Vzz. These counts move charge from anions to cations, so they compare only between sites with like neighbours, and to about 0.03 electron. A positive imbalance makes Vzz more positive, but uneven p orbitals, which aren't counted, often outweigh it.", "The gradient at Au1, Au2 and Au3 is less sure than the known error says. Those of linear gold(I) were 11 to 38% too small, and those of square-planar gold(III) up to 1.9 mm/s off, most of all where the measured one is near zero.", "At Nb1, Nb2 and Ag, a coarser mesh of k-points may change the gradient by up to a quarter, or by 0.04 × 10²¹ V/m² where it is small."]}, "run_times": {"this_property": ["r²SCAN single point with electric field gradients (10 atoms, 2,352 k-points): 2.0 min on 4 vCPUs (Intel Xeon).", "r²SCAN single point with electric field gradients on a coarser k-mesh as a check (10 atoms, 1,024 k-points): 46 s on 4 vCPUs (Intel Xeon).", "r²SCAN single point (10 atoms, 576 k-points): 34 s on 4 vCPUs (AMD EPYC).", "Together these used 13 vCPU-minutes."]}}